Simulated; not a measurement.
{"formula": "Zr3GeB", "space_group": "Cmcm", "property": "plasma frequency and Fermi velocity", "method": {"name": "r²SCAN", "program": "The DFT code and BoltzTraP2 26.3.1", "known_error": "In our tests on 28 metals, its plasma frequencies missed the measured ones by 13% in the median and were mostly too high, most of all in the magnets Fe and FeSn, at 1.7 and 2.6 times the measured."}, "notes": ["BoltzTraP2 interpolated the bands from 484 irreducible k-points. The sums over the Fermi surface are at 300 K, without spin–orbit coupling. The plasma frequency is Drude's, unscreened. All electrons are taken to have one mean free path λ, which isn't calculated. Correlations that make electrons heavier are left out."], "values": {"plasma_frequency_eV": 3.01, "rms_fermi_velocity_1e5_m_per_s": 3.2, "resistivity_times_mean_free_path_1e-16_ohm_m2": 19.5, "lowest_plasma_frequency_eV": 2.33, "highest_plasma_frequency_eV": 3.91, "resistivity_times_mean_free_path_along_best_axis_1e-16_ohm_m2": 11.9, "resistivity_times_mean_free_path_along_worst_axis_1e-16_ohm_m2": 30.8}, "structure": {"cell": {"a": 3.645, "b": 11.016, "c": 9.12}, "sites": [["Zr", "4c", 0, 0.0581, 0.25], ["Zr", "8f", 0, 0.3634, 0.0504], ["Ge", "4c", 0, 0.7554, 0.25], ["B", "4a", 0, 0, 0]], "relaxed_in": "r²SCAN", "starting_structure": "a calculated one from the Open Quantum Materials Database"}, "ground_state": {"method": "r²SCAN", "program": "dft", "energy_above_hull_meV_per_atom": 85, "magnetic_order": "none"}, "notes_on_the_results": {"notes": ["The plasma frequency is 3.91 eV along a, 2.52 along c and 2.33 along b, with a root mean square of 3.01. On their own k-mesh, these sums have 0.62 states per eV and atom at the Fermi level.", "The resistivity times λ is 11.9 × 10⁻¹⁶ Ω m² along a, 26.7 along c and 30.8 along b, with a harmonic mean of 19.5."]}, "run_times": {"this_property": ["r²SCAN single point with band energies, 5 runs (10 atoms, 288 k-points): from 9 s (bands at 88 k-points) to 29 s (bands at 320 k-points) on 16 vCPUs, summing to 89 s.", "BoltzTraP2, band interpolation and Boltzmann transport, 3 runs (10 atoms, 7 bands): from 2 s (88 irreducible k-points) to 3 s (484 irreducible k-points) on 4 vCPUs (AMD EPYC), summing to 8 s.", "Together these used 24 vCPU-minutes."]}}